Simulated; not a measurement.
{"formula": "Ti7In5", "space_group": "C2/m", "property": "altermagnetism and spin splitting", "method": {"name": "r²SCAN", "program": "dft", "known_error": "Its classing of a given order agreed with a second analysis for all 137 antiferromagnets in our tests, so it is as sure as the calculated order and structure."}, "notes": ["In the calculated order, spins are parallel out to 2.86 Å, and opposed in all of the Ti2–Ti3 pairs at 2.89 Å and in all of the Ti1–Ti4 pairs at 2.95 Å. An element's sites are numbered as they come in the structure. The real crystal's pattern can be another.", "The remaining notes are on the crystal's structure and ground state.", "r²SCAN can give a metal moments that are too large, or that the real one lacks, and can choose the wrong order."], "caution": "The crystal's structure or ground state is in some doubt; see the notes after the results.", "structure": {"cell": {"a": 13.224, "b": 4.041, "c": 9.744, "beta": 117.65}, "sites": [["Ti", "2a", 0, 0, 0], ["Ti", "4i", 0.0807, 0, 0.7389], ["Ti", "4i", 0.1592, 0, 0.4829], ["Ti", "4i", 0.4147, 0, 0.7509], ["In", "2d", 0, 0.5, 0.5], ["In", "4i", 0.2494, 0, 0.264], ["In", "4i", 0.3417, 0, 0.0093]], "relaxed_in": "r²SCAN", "starting_structure": "a calculated one from the Alexandria database"}, "values": {"is_altermagnet": false, "largest_spin_moment_within_a_sphere_μB": 0.99}, "ground_state": {"method": "r²SCAN", "program": "dft", "energy_above_hull_meV_per_atom": 97, "magnetic_order": "antiferromagnetic", "kind_of_order_is_decided_in_this_method": false}, "notes_on_the_results": {"notes": ["It isn't an altermagnet, since a translation takes one spin's atoms to the other's, which makes the two spins' bands the same at every k-point. None of the orders that were searched is one.", "The remaining notes are on the crystal's structure and ground state.", "The magnetic order is undecided, since the lowest states are too close to rank with confidence."]}}